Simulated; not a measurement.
{"formula": "NaCaPt2P2", "space_group": "Pmc2_1", "property": "electric field gradients and quadrupole couplings", "method": {"name": "r²SCAN", "program": "dft", "known_error": "In our tests on 74 crystals, 83 quadrupole couplings of various elements lay typically 10% from the measured ones, and within 25% four times in five, though small ones can be far off."}, "notes": ["The gradients are for atoms at rest. Vzz is the tensor's principal value of largest size. A coupling is the size of eQVzz/h, for the isotope's tabulated quadrupole moment Q (Stone, IAEA, INDC(NDS)-0833, 2021). A site's number counts its element's sites in the structure's order.", "Spin–orbit coupling is left out, which can move the gradients at and beside Pt. In our tests it moved some heavy elements' by next to nothing, and Bi's in Bi₂Se₃ by over half."], "caution": "Some of these results are doubtful; see the notes after them.", "values": {"sites": {"Na": {"Vzz_1e21_V_per_m2": -0.29, "asymmetry": 0.46, "Vzz_axis": "along a", "isotope": "23Na", "quadrupole_coupling_size_MHz": 0.724, "highest_NQR_line_MHz": 0.374}, "Ca": {"Vzz_1e21_V_per_m2": -2.89, "asymmetry": 0.04, "isotope": "43Ca", "quadrupole_coupling_size_MHz": 2.85, "highest_NQR_line_MHz": 0.612}, "Pt1": {"Vzz_1e21_V_per_m2": null}, "Pt2": {"Vzz_1e21_V_per_m2": null}, "P1": {"Vzz_1e21_V_per_m2": 5.35, "asymmetry": 0.76}, "P2": {"Vzz_1e21_V_per_m2": -2.18, "asymmetry": 0.63}}}, "structure": {"cell": {"a": 4.41, "b": 8.203, "c": 6.503}, "sites": [["Na", "2a", 0, 0.129, 0], ["Ca", "2a", 0, 0.4119, 0.4319], ["Pt", "2b", 0.5, 0.1634, 0.37], ["Pt", "2b", 0.5, 0.3431, 0.7465], ["P", "2b", 0.5, 0.0732, 0.6958], ["P", "2b", 0.5, 0.38, 0.1173]], "relaxed_in": "r²SCAN", "starting_structure": "a calculated one, made by putting other elements into a structure from the Materials Project or the Crystallography Open Database and relaxing it with the learned potential PET-OMat"}, "ground_state": {"method": "r²SCAN", "program": "dft", "energy_above_hull_meV_per_atom": 16, "magnetic_order": "none"}, "notes_on_the_results": {"notes": ["In 10²¹ V/m², Vzz comes out as +37.2 (asymmetry 0.47) at Pt1 and +37.9 (asymmetry 0.29) at Pt2. That isn't given as a value, since it's what is left of large parts that cancel, on which our codes have disagreed.", "At Ca, P1 and P2, a coarser mesh of k-points may change the gradient by up to a quarter, or by 0.04 × 10²¹ V/m² where it is small."]}, "run_times": {"this_property": ["r²SCAN single point with electric field gradients (12 atoms, 792 k-points): 12 s on 16 vCPUs (AMD EPYC).", "r²SCAN single point with electric field gradients (12 atoms, 360 k-points): 60 s on 4 vCPUs (Intel Xeon).", "Together these used 7.2 vCPU-minutes."]}}